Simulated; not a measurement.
{"formula": "CsRbCu2F8", "space_group": "I-4", "property": "band gap", "method": {"name": "HSE06, without phonons or spin–orbit coupling, but for the values that name the coupling", "program": "dft", "known_error": "In our one test on a compound with trivalent Cu, Ag or Au, the mixed-valent AgO, HSE06's gap was a few tenths of an eV narrower than the measured one, though it often overstates other metals' gaps between d levels."}, "notes": ["If this gap lies between the filled and the empty d levels of Cu, HSE06 may overstate it, since in pyrite it sets such levels over 1 eV farther apart than GW does (Zhang and Jiang, 2021, Front. Chem. 9, 747972).", "Coordinates of k are in the reciprocal axes of the conventional cell."], "values": {"band_gap_eV": 3.93, "gap_type": "direct", "valence_top_at": "zone-boundary point k = (0, 0, 1)", "conduction_bottom_at": "zone-boundary point k = (0, 0, 1)", "least_direct_gap_eV": 3.93, "band_gap_with_spin_orbit_eV": 3.9}, "structure": {"cell": {"a": 6.037, "c": 10.808}, "sites": [["Cs", "2a", 0, 0, 0], ["Rb", "2c", 0, 0.5, 0.25], ["Cu", "2b", 0, 0, 0.5], ["Cu", "2d", 0, 0.5, 0.75], ["F", "8g", 0.0038, 0.2897, 0.4929], ["F", "8g", 0.0791, 0.7792, 0.7526]], "relaxed_in": "r²SCAN", "starting_structure": "a calculated one from the Alexandria database"}, "ground_state": {"method": "r²SCAN", "program": "dft", "energy_above_hull_meV_per_atom": 57, "band_gap_eV": 1.83, "magnetic_order": "none"}, "notes_on_the_results": {"notes": ["The gap with spin–orbit coupling is HSE06's, less the 0.03 eV that the coupling takes from the gap in r²SCAN on this structure.", "In hindsight, the test on AgO probably shows no error of HSE06's."]}, "run_times": {"this_property": ["HSE06 single point with band energies (12 atoms, 4×4×4 k-mesh, bands at 1 k-point): 20 s on 16 vCPUs (Intel Xeon).", "r²SCAN+SOC single point with band energies (12 atoms, 4×4×4 k-mesh, with a search for the band edges over many further k-points): 20 s on 16 vCPUs (Intel Xeon).", "Together these used 11 vCPU-minutes.", "Of these, the runs added for a study of the band edges with spin–orbit coupling (methods run: r²SCAN+SOC) used 5.3 vCPU-minutes.", "A calculation may also rest on runs that weren't added for it."]}}